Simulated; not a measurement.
{"formula": "AsP", "space_group": "C2/m", "property": "band gap", "method": {"name": "HSE06, without phonons or spin–orbit coupling", "program": "dft", "known_error": "In our tests HSE06 closed several narrow gaps, of up to 0.3 eV, and an optical one of 0.75 eV. A zero can also be false where the real crystal has a lower symmetry."}, "caution": "The crystal's structure or ground state is in some doubt; see the notes after the results.", "values": {"band_gap_eV": 0.0}, "measured": ["Measured on P0.5As0.5 (alloy, Cmce): band gap 0.26 eV (absorption edge from polarised infrared reflection).", "Measured on AsP (alloy, Cmce): band gap 0.23 eV (FTIR absorption)."], "structure": {"cell": {"a": 7.072, "b": 3.63, "c": 6.266, "beta": 107.25}, "sites": [["As", "4i", 0.0922, 0, 0.3547], ["P", "4i", 0.4146, 0, 0.1271]], "relaxed_in": "r²SCAN+rVV10", "starting_structure": "a calculated one from the Alexandria database"}, "ground_state": {"method": "r²SCAN+rVV10", "program": "dft", "energy_above_hull_meV_per_atom": 65, "band_gap_eV": 0.0, "magnetic_order": "none"}, "notes_on_the_results": {"notes": ["The remaining notes are on the crystal's structure and ground state.", "Started from a learned potential's guess instead, DFT relaxes the crystal into another form, with space group C2/m and 24.48 Å³ per atom, which is 4 meV per atom lower.", "Another structure of this formula, one from the Materials Project in space group C2/m too but with its atoms arranged differently, lies 40 meV per atom below the crystal."]}, "run_times": {"this_property": ["HSE06 single point with band energies (4 atoms, 240 k-points, bands at 10 k-points): 24 s on 16 vCPUs (Intel Xeon)."]}}